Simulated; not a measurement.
{"kind": "the pinning of a ferroelectric domain wall by a point defect", "material": "GaN", "phase": "wurtzite (P6₃mc), whose non-polar parent has flat hexagonal layers. That phase is assumed, and needn't be the stable one, nor switch in practice", "condition": "on its own relaxed lattice", "wall": "180° wall on (10-10), the zigzag inversion boundary IDB*", "defect": "B in place of Ga paired with Sc in place of Ga, neutral", "site": "at (0.333, 0.667, 0) and (−0.333, 0.333, −0.5) of the non-polar parent's cell", "method": "Plane-wave PAW DFT at 0 K, with no applied field and no zero-point energy, in our DFT code, whose builds are named with the runs below. The main method is r²SCAN+rVV10, on whose forces the structures were relaxed. The periodic cell has 216 sites and two walls, and is 25 Å long. Its vectors are held at the clean cell's, midway through a step. The defect repeats every 9.5 Å along the wall, one to 99 Å², and every energy is for that area. One wall was put at 4 places, 2.8 Å apart. At each, the defect began on its own site, wherever the switching had carried that, and its diffusion wasn't searched. Deep in a domain the defect lies 8.3 Å or more from either wall. Each time DFT relaxed it, the learned potential PET-MAD then relaxed 11 shaken copies, and DFT tried the lowest other forms that it found, and those from the wall's other places, if any. A wall's stated distance leaves out any slide or lean of under a fifth of a step. At its lowest place, the host's moves and any empty site count from a clean cell whose wall lies only about there, which can shift them by 0.1 Å or more. A climbing elastic band joins each place to the next. It began on the clean wall's path, and on another too where PET-MAD found a lower one from other orders of the moving rows. The wall was held flat, so that all the rows of atoms in one plane reverse together, and PET-MAD proposed the band's steps. A wall that moves row by row meets lower barriers. The values in r²SCAN, PBEsol, LDA and HSE06 are single points on the main method's structures, stretched to each one's own lattice, which tend to agree better than separate relaxations would. Our DFT code's energies are on a shifted 2×2×1 k-mesh, at a cutoff of 540 eV (510 in HSE06). Its search for lower electronic states was on for each of those points, which were closed shells, without spin.", "numerical_checks": "For 55 cases in AlN, GaN and ZnO, a cell of 1.5 or 2 times the area, with longer columns, changed 54 bindings by 0.012 eV on average (7% of their mean size, and 0.15 eV at most, though some under 0.04 eV rose by half or more), and one by 0.22 eV, or 46% (GaN's N vacancy with a charge of +3, which took another form in the wider cell). But the barrier through the defect, less the clean wall's, fell in 46 of the 47 that have one, on average by about 100% of its mean size, and in nine enough to change its sign. For three defects in PbTiO₃, at 2.25 times the area, those two changes were 27% and 87%. For six at HfO₂'s Pbca wall, at twice the area, they were 7% and 104%, and for a charged vacancy the second changed sign. At another of HfO₂'s (010) walls three bindings fell by 8 to 38%, most for a charged vacancy that had held the wall partway through a step. So barriers, and such bindings, hold only for the cell that is named. Other walls of fluorites, and the niobates, hadn't been compared so. In 16 cases VASP's bindings on the same structures differed by 4% on average. Three times as many shaken copies changed none of 15 defects in AlN, HfO₂ and PbTiO₃ by over 1 meV, but shakes can miss a lower form altogether. Only fluorites can have had such starts, and the method says if they did. ", "series": ["The 180° wall on (10-10), the zigzag inversion boundary IDB*, in GaN, on its own relaxed lattice, with a defect at (0.333, 0.667, 0) and (−0.333, 0.333, −0.5) of the non-polar parent's cell, in a supercell of 216 sites, changing the defect"], "lab_check": "No measured barrier or binding energy was found, nor any directly measured wall energy, so those are unchecked. The main method met five of six marks on walls' structure and gap, which were set beforehand. At GaN's (10-10) wall one domain's Ga layers lie 7.5 pm along c from the other's N layers, against a measured 8 ± 1 (7% less), and the wall expands by 4.7 pm, against 0 ± 4, which is the miss (1.7% of the planes' spacing; Labat et al., doi:10.1021/acsnano.5b03857). That plane is lower than (11-20), as is seen. The gap there is unchanged within 0.4%, where luminescence suggests a fall of 0.55% (arXiv:1607.04036). That met its mark only barely, so small changes of a gap shouldn't be trusted. In GaN with 31% Sc, the steps between facing columns are 2% larger for the metals, and 15% smaller for N, than those imaged in a film that its authors modelled at that share (arXiv:2312.08645).", "frame": "The wall lies in the xy plane, with the domain A above it and B below, and a step moves it upwards, so that B grows. From the non-polar parent, A's cations are shifted against its anions towards +x, and B's towards −x, and at a 90° wall both towards +z as well. A row is a line of atoms along x.", "meanings": "The binding energy is how far the lowest of the wall's places lies below the defect deep in the domain that it prefers. It's about zero or negative for a defect that repels the wall. The highest climb is the largest rise from any place to a later one as the wall passes, where steps beyond those calculated are taken to have the clean barrier.", "binding_energy_eV": {"r²SCAN+rVV10": 0.204, "r²SCAN": 0.202, "PBEsol": 0.2, "LDA": 0.206, "HSE06": 0.2}, "energy_deep_in_B_less_that_deep_in_A_eV": {"r²SCAN+rVV10": -0.08, "r²SCAN": -0.078, "PBEsol": -0.071, "LDA": -0.076, "HSE06": -0.076}, "clean_wall's_barrier_eV": {"r²SCAN+rVV10": 3.439, "r²SCAN": 3.418, "PBEsol": 3.305, "LDA": 3.459, "HSE06": 3.425}, "highest_climb_to_pass_the_defect_upwards_and_downwards_eV": {"r²SCAN+rVV10": [3.643, 3.723], "r²SCAN": [3.62, 3.697], "PBEsol": [3.505, 3.576], "LDA": [3.665, 3.741], "HSE06": [3.625, 3.701]}, "agreement": "The methods agree on the sign of the defect's binding energy to the wall, and span 3% of the largest value. The methods agree on the sign of the highest climb to pass the defect, in the harder direction, less the clean wall's barrier, and span 5% of the largest value.", "as_the_wall_passes": {"states": ["defect deep in A", "wall 2.8 Å below the pair's middle", "top of band 1", "wall 0.0 Å above the pair's middle", "top of band 2", "wall 2.8 Å above the pair's middle", "top of band 3", "wall 5.5 Å above the pair's middle", "defect deep in B"], "energies_eV": {"r²SCAN+rVV10": [0.0, -0.009, 3.271, -0.206, 3.095, -0.284, 3.333, -0.084, -0.08], "r²SCAN": [0.0, -0.007, 3.261, -0.203, 3.053, -0.279, 3.316, -0.083, -0.078], "PBEsol": [0.0, -0.014, 3.09, -0.196, 2.972, -0.271, 3.206, -0.077, -0.071], "LDA": [0.0, -0.011, 3.227, -0.212, 3.13, -0.283, 3.353, -0.082, -0.076], "HSE06": [0.0, -0.008, 3.271, -0.209, 3.041, -0.276, 3.325, -0.082, -0.076]}}, "in_r²SCAN+rVV10": {"clean_wall_energy_mJ_per_m2": 343, "single_domain": {"lattice_Å": {"a": 3.177, "c": 5.174}, "change_of_polarisation_as_the_wall_passes_by_Berry_phases_µC_per_cm2": 268.4}, "deep_in_A": {"B in place of Ga": {"distances_to_the_nearest_counter_ions_Å": [1.62, 1.66, 1.69, 1.69, 3.35], "Bader_charge": 2.19}, "Sc in place of Ga": {"distances_to_the_nearest_counter_ions_Å": [2.03, 2.06, 2.06, 2.11, 3.3], "Bader_charge": 1.89}, "from_the_first_part_to_the_second_Å": [-2.59, 0.0, -1.79], "furthest_move_of_a_host_atom": "N, by 0.34 Å"}, "deep_in_B": {"B in place of Ga": {"distances_to_the_nearest_counter_ions_Å": [1.61, 1.66, 1.66, 1.72, 3.26], "Bader_charge": 2.2}, "Sc in place of Ga": {"distances_to_the_nearest_counter_ions_Å": [2.04, 2.04, 2.09, 2.09, 2.99], "Bader_charge": 1.9}, "from_the_first_part_to_the_second_Å": [-2.46, 0.0, -1.84], "furthest_move_of_a_host_atom": "N, by 0.36 Å"}, "at_the_lowest_of_the_wall's_places": {"B in place of Ga": {"distances_to_the_nearest_counter_ions_Å": [1.6, 1.64, 1.64, 1.74, 3.27], "Bader_charge": 2.21}, "Sc in place of Ga": {"distances_to_the_nearest_counter_ions_Å": [2.04, 2.04, 2.08, 2.11, 2.99], "Bader_charge": 1.9}, "from_the_first_part_to_the_second_Å": [-2.46, 0.0, -1.84], "furthest_move_of_a_host_atom": "N, by 0.39 Å"}}, "from_the_last_filled_level_to_the_first_empty_one_on_the_k-mesh_deep_in_A_deep_in_B_and_at_the_lowest_place_eV": {"r²SCAN+rVV10": [3.28, 3.29, 3.28], "HSE06": [4.11, 4.12, 4.11], "with_the_walls_and_no_defect": {"r²SCAN+rVV10": 3.28, "HSE06": 4.11}}, "structure_in_r²SCAN+rVV10": {"about": "The atoms within 3.9 Å of the first-named part of the defect at the lowest of the wall's places, in Å from it.", "atoms": ["B 0.000 0.000 0.000", "N -1.596 0.000 0.081", "N 0.572 1.369 0.689", "N 0.572 -1.369 0.689", "N 0.519 0.000 -1.662", "Ga -2.460 1.569 0.840", "Ga -2.460 -1.569 0.840", "Sc -2.463 0.000 -1.845", "Ga 2.565 1.551 0.760", "Ga 2.565 -1.551 0.760", "Ga 0.015 3.119 -0.084", "Ga 0.015 -3.119 -0.084", "Ga 2.519 0.000 -1.876", "Ga 0.646 -1.546 2.677", "Ga 0.646 1.546 2.677", "Ga 0.019 1.585 -2.774", "Ga 0.019 -1.585 -2.774", "N 3.272 0.000 -0.091", "N 0.045 0.000 3.633", "N -1.922 3.173 -0.084", "N -1.922 -3.173 -0.084", "N 0.658 3.186 -1.909", "N 0.658 -3.186 -1.909", "N -1.915 1.670 -2.882", "N -1.915 -1.670 -2.882"]}, "run_times": ["r²SCAN+rVV10 relaxation of the unit cell in our DFT code, with starts or steps proposed by the learned potential PET-MAD, and its Berry phases (4 atoms): 25 s on 8 vCPUs (AMD EPYC).", "r²SCAN+rVV10 relaxations and elastic bands of a clean wall in our DFT code, with starts or steps proposed by the learned potential PET-MAD (36 atoms): 317 s on 8 vCPUs (AMD EPYC).", "r²SCAN+rVV10 single points in our DFT code, with a search for lower electronic states (36 atoms): 57 s on 8 vCPUs (AMD EPYC).", "r²SCAN+rVV10 relaxations and elastic bands of the clean wall in the defect's cell, in our DFT code, with starts or steps proposed by the learned potential PET-MAD (216 atoms): 1,372 s on 32 vCPUs (AMD EPYC).", "r²SCAN+rVV10 relaxations of the defect with the wall at one place, in our DFT code, with starts or steps proposed by the learned potential PET-MAD, 6 runs (216 atoms): 160 to 423 s each on 16 vCPUs (AMD EPYC 9755, AMD EPYC 9R45, Intel Xeon 6975P-C).", "r²SCAN+rVV10 relaxations in our DFT code, where the defect's forms at the wall's places differed, from each other's (216 atoms): 196 s on 16 vCPUs (AMD EPYC).", "r²SCAN+rVV10 elastic bands of one step of the wall, in our DFT code, with starts or steps proposed by the learned potential PET-MAD, 3 runs (216 atoms): 2,759 to 3,378 s each on 16 vCPUs (Intel Xeon).", "r²SCAN+rVV10 single points in our DFT code, with a search for lower electronic states, 2 runs (216 atoms): 288 to 2,957 s each on 16 vCPUs (AMD EPYC, Intel Xeon).", "r²SCAN relaxation of the unit cell in our DFT code, with starts or steps proposed by the learned potential PET-MAD, and its Berry phases (4 atoms): 25 s on 8 vCPUs (AMD EPYC).", "r²SCAN single points in our DFT code, with a search for lower electronic states, 2 runs (216 atoms): 179 to 2,109 s each on 16 vCPUs (AMD EPYC, Intel Xeon).", "PBEsol relaxation of the unit cell in our DFT code, with starts or steps proposed by the learned potential PET-MAD, and its Berry phases (4 atoms): 22 s on 8 vCPUs (AMD EPYC).", "PBEsol single points in our DFT code, with a search for lower electronic states, 2 runs (216 atoms): 154 to 1,314 s each on 16 vCPUs (AMD EPYC, Intel Xeon).", "LDA relaxation of the unit cell in our DFT code, with starts or steps proposed by the learned potential PET-MAD, and its Berry phases (4 atoms): 28 s on 8 vCPUs (AMD EPYC).", "LDA single points in our DFT code, with a search for lower electronic states, 2 runs (216 atoms): 149 to 709 s each on 16 vCPUs (AMD EPYC, Intel Xeon).", "HSE06 relaxation of the unit cell in our DFT code, with starts or steps proposed by the learned potential PET-MAD (4 atoms): 28 s on 8 vCPUs (AMD EPYC).", "HSE06 single points in our DFT code, with a search for lower electronic states (216 atoms): 109 s on one H200.", "HSE06 single points in our DFT code, with a search for lower electronic states (216 atoms): 10,349 s on 32 vCPUs (Intel Xeon)."]}